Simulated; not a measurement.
{"formula": "Y4Co3Al16", "space_group": "P4/mmm", "property": "electric field gradients and quadrupole couplings", "method": {"name": "r²SCAN", "program": "dft", "known_error": "In our tests on 74 crystals, 83 quadrupole couplings of various elements lay typically 10% from the measured ones, and within 25% four times in five, though small ones can be far off."}, "notes": ["The gradients are for atoms at rest. Vzz is the tensor's principal value of largest size. A coupling is the size of eQVzz/h, for the isotope's tabulated quadrupole moment Q (Stone, IAEA, INDC(NDS)-0833, 2021). A site's number counts its element's sites in the structure's order.", "The remaining notes are on the crystal's structure and ground state.", "r²SCAN puts the magnetic metals Cr, Fe and Co too low in energy beside many of their compounds, so one that has been made can seem unstable, most of all where that element is among its competing phases."], "caution": "Some of these results are doubtful; see the notes after them.", "structure": {"cell": {"a": 5.995, "c": 11.119}, "sites": [["Y", "4i", 0, 0.5, 0.193], ["Co", "1a", 0, 0, 0], ["Co", "2e", 0, 0.5, 0.5], ["Al", "2g", 0, 0, 0.2136], ["Al", "2h", 0.5, 0.5, 0.1927], ["Al", "4j", 0.2756, 0.2756, 0], ["Al", "8r", 0.2495, 0.2495, 0.3853]], "relaxed_in": "r²SCAN", "starting_structure": "a calculated one from the Alexandria database"}, "values": {"sites": {"Y": {"Vzz_1e21_V_per_m2": 1.98, "asymmetry": 0.97}, "Co1": {"Vzz_1e21_V_per_m2": null}, "Co2": {"Vzz_1e21_V_per_m2": -0.43, "asymmetry": 0.35, "isotope": "59Co", "quadrupole_coupling_size_MHz": 4.38, "highest_NQR_line_MHz": 0.927}, "Al1": {"Vzz_1e21_V_per_m2": -0.87, "asymmetry": 0.0, "Vzz_axis": "along c (towards a neighbouring Co)", "isotope": "27Al", "quadrupole_coupling_size_MHz": 3.09, "highest_NQR_line_MHz": 0.928}, "Al2": {"Vzz_1e21_V_per_m2": 1.84, "asymmetry": 0.0, "Vzz_axis": "along c", "isotope": "27Al", "quadrupole_coupling_size_MHz": 6.54, "highest_NQR_line_MHz": 1.96}, "Al3": {"Vzz_1e21_V_per_m2": 1.29, "asymmetry": 0.02, "Vzz_axis": "along c", "isotope": "27Al", "quadrupole_coupling_size_MHz": 4.56, "highest_NQR_line_MHz": 1.37}, "Al4": {"Vzz_1e21_V_per_m2": 4.2, "asymmetry": 0.3, "Vzz_axis": "at 87° to its shortest bond (to Co)", "isotope": "27Al", "quadrupole_coupling_size_MHz": 14.9, "highest_NQR_line_MHz": 4.39}}}, "ground_state": {"method": "r²SCAN", "program": "dft", "energy_above_hull_meV_per_atom": 16, "magnetic_order": "none"}, "notes_on_the_results": {"notes": ["In 10²¹ V/m², Vzz comes out as −0.55 (asymmetry 0.00) at Co1. That isn't given as a value, since it changes much with the k-points.", "By Löwdin's projections, Al2's p orbital along the axis of Vzz holds 0.66 electrons, and the two across it 0.77 each on average; Al3's p orbital along the axis of Vzz holds 0.70 electrons, and the two across it 0.74 each on average; Al4's p orbital along the axis of Vzz holds 0.56 electrons, and the two across it 0.80 each on average. These counts move charge from anions to cations, so they compare only between sites with like neighbours, and to about 0.03 electron. In our tests such counts followed large changes of a gradient, but not always those of about 10%.", "At Y and Co2, a coarser mesh of k-points may change the gradient by up to a quarter, or by 0.04 × 10²¹ V/m² where it is small.", "Where the asymmetry is near 1, Vzz's sign and axis say little."]}, "run_times": {"this_property": ["r²SCAN single point with electric field gradients, 2 runs (23 atoms): 11 s (216 k-points) and 19 s (486 k-points) on 16 vCPUs (AMD EPYC).", "r²SCAN single point (23 atoms, 216 k-points): 16 s on 16 vCPUs (AMD EPYC).", "Together these used 12 vCPU-minutes."]}}